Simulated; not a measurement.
{"formula": "Ba3MgGa2", "space_group": "P2_1/c", "property": "orbital make-up of the electronic states", "method": {"name": "r²SCAN, with Löwdin's projections of the states", "program": "our DFT code", "known_error": "In our tests on 61 crystals, our DFT code and VASP agreed within 0.05 eV on a centre and 1 point on a share nine times in ten, but another choice of orbitals often changes a share by 10 to 60% of itself, and typically moves a centre by 0.1 eV, or by 0.3 for an early metal's d and 0.7 for a metal's p."}, "notes": ["Our DFT code projects the states on free atoms' orbitals, made orthogonal by Löwdin's method, and our own script averages over energy, so counts and shares are approximate.", "A shell's centre is the mean energy of the middle 80% of its filled states, over all its element's atoms, and its marks are the means around their 10% and 90% points. Its count includes its share of the bonds, so a formally empty shell has one too.", "Energies are from the Fermi level, and states are counted down to −17 eV. A shell may have gaps between its marks, so its centre is a mean and needn't be a level. Weight in a distant band can pull a mark far out, and the centre too.", "Densities of states are of both spins, and are converged to about 5%, except beside narrow peaks and in dips. Those at the Fermi level are averaged over about 0.1 eV, so beside a steep edge they take in its tail.", "The rest of the states lies in shells that aren't named, such as most elements' outer s, or in no orbital, as between the atoms. Most metals' empty p shells aren't projected on, so their neighbours' counts and shares take in part of that weight.", "The empty d shell of Ba is projected on for the shares, and not for the counts.", "The d shell of Ba is wide enough to take in part of the neighbours' states, so its weight at the Fermi level can be too high.", "These states are calculated without spin–orbit coupling, which would split Ba 5p."], "caution": "The crystal's structure or ground state is in some doubt; see the notes after the results.", "values": {"filled_shells": {"Ba 5p": {"electrons_per_atom": 6.0, "centre_eV": -14.19, "lower_mark_eV": -14.6, "upper_mark_eV": -13.8}, "Ga 4s": {"electrons_per_atom": 1.6, "centre_eV": -5.63, "lower_mark_eV": -6.8, "upper_mark_eV": -3.5}, "Ga 4p": {"electrons_per_atom": 3.3, "centre_eV": -1.05, "lower_mark_eV": -4.3, "upper_mark_eV": -0.2}}, "states_at_the_fermi_level_per_eV_per_atom": 0.61, "mean_states_per_eV_per_atom_in_ranges_from_the_fermi_level": {"−1.5 to 0 eV": 0.81, "−0.3 to 0 eV": 0.84, "0 to 0.3 eV": 0.79, "0 to 1.5 eV": 0.79}, "shares_at_the_fermi_level_percent": {"Ba 5d": 49, "Ga 4p": 38, "Ga 4s": 1, "the rest": 12}, "states_at_the_fermi_level_per_eV_per_atom_of_its_element": {"Ba 5d": 0.6, "Ga 4s": 0.019, "Ga 4p": 0.7}}, "structure": {"cell": {"a": 8.973, "b": 9.765, "c": 10.431, "beta": 105.32}, "sites": [["Ba", "4e", 0.1499, 0.1017, 0.4567], ["Ba", "4e", 0.199, 0.0459, 0.1106], ["Ba", "4e", 0.3002, 0.7088, 0.3362], ["Mg", "4e", 0.3987, 0.157, 0.8125], ["Ga", "4e", 0.0804, 0.1212, 0.7683], ["Ga", "4e", 0.4947, 0.5501, 0.1148]], "relaxed_in": "r²SCAN", "starting_structure": "a calculated one from the Alexandria database"}, "ground_state": {"method": "r²SCAN", "program": "our DFT code", "energy_above_hull_meV_per_atom": 95, "magnetic_order": "ferromagnetic", "kind_of_order_is_decided_in_this_method": false}, "notes_on_the_results": {"notes": ["Within 1.5 eV of the Fermi level the density of states, per eV and atom and averaged over about 0.1 eV, is highest (1.20) at −0.35 eV. It stays above half of that from −1.23 to +0.33 eV. Within 1.5 eV of the Fermi level it is lowest (0.44) at +0.45 eV.", "The remaining notes are on the crystal's structure and ground state.", "The magnetic order is undecided, since a rougher run with opposed spins, which are slight within the atomic spheres, ended near or below parallel spins and wasn't followed up. DFT often gives a metal weak moments that the real one lacks, so this one's may not be real."]}, "run_times": {"this_property": ["Our DFT code, r²SCAN single point with density of states, 2 runs (24 atoms, 4×4×4 k-mesh, 392-point k-mesh for the density of states, spin-polarised): 9.2 to 28 min each on 16 vCPUs (Intel Xeon).", "Of these, the runs added for the analysis of the shells (methods run: r²SCAN) used 7.5 vCPU-hours.", "Of these, the runs added for the analysis of the Fermi level (methods run: r²SCAN) used 2.5 vCPU-hours.", "A calculation may also rest on runs that weren't added for it."]}}